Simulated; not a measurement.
{"formula": "K3NaSi4", "space_group": "P2_1/c", "property": "band gap", "method": {"name": "HSE06, without phonons or spin–orbit coupling, but for the values that name the coupling", "program": "dft", "known_error": "In our tests on 150 semiconductors to which it gave 1 to 4 eV, HSE06 missed the measured gap by 0.3 eV on average, and was up to about 1 eV too narrow in ionic ones."}, "notes": ["HSE06's band edges were sought on its k-mesh, at points where the ground state's bands lie at or near their edges, and where its own levels pointed to a narrower gap. So a place that symmetry doesn't fix is usually taken from those bands, and is only rough.", "Coordinates of k are in the reciprocal axes of the conventional cell."], "values": {"band_gap_eV": 1.74, "gap_type": "indirect", "valence_top_at": "zone-boundary point k = (0.5, 0, 0)", "conduction_bottom_at": "near k = (0.06, 0, −0.28)", "least_direct_gap_eV": 1.92, "least_direct_gap_at": "near k = (0.5, 0.25, 0)", "band_gap_with_spin_orbit_eV": 1.74}, "structure": {"cell": {"a": 6.713, "b": 13.811, "c": 11.6, "beta": 114.02}, "sites": [["K", "4e", 0.1264, 0.1432, 0.0697], ["K", "4e", 0.2662, 0.5234, 0.2355], ["K", "4e", 0.2851, 0.1131, 0.4749], ["Na", "4e", 0.4327, 0.7162, 0.6284], ["Si", "4e", 0.0756, 0.1929, 0.7681], ["Si", "4e", 0.1529, 0.6289, 0.9366], ["Si", "4e", 0.2199, 0.5847, 0.7549], ["Si", "4e", 0.2895, 0.7499, 0.8384]], "relaxed_in": "r²SCAN", "starting_structure": "a calculated one from the Materials Cloud three-dimensional crystals database, as copied in the data set Massive Atomic Diversity"}, "ground_state": {"method": "r²SCAN", "program": "dft", "energy_above_hull_meV_per_atom": 0, "band_gap_eV": 1.5, "magnetic_order": "none"}, "notes_on_the_results": {"notes": ["Spin–orbit coupling doesn't change the gap in r²SCAN on this structure, and so is taken not to change HSE06's."]}, "run_times": {"this_property": ["HSE06 single point with band energies (32 atoms, 6 k-points, bands at 9 k-points): 51 s on 32 vCPUs (AMD EPYC).", "r²SCAN+SOC single point with band energies (32 atoms, 12 k-points, with a search for the band edges over many further k-points): 36 s on 16 vCPUs (AMD EPYC).", "Together these used 37 vCPU-minutes.", "Of these, the runs added for a study of the band edges with spin–orbit coupling (methods run: r²SCAN+SOC) used 9.6 vCPU-minutes.", "A calculation may also rest on runs that weren't added for it."]}}